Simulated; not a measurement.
{"formula": "Ti4GaSi", "space_group": "P4/mcc", "property": "Bader charges", "method": {"name": "r²SCAN, with Bader's analysis of the density", "program": "our DFT code", "known_error": "In our tests on over 100 crystals, our DFT code's and VASP's mean charges of an element differed by 0.01 e in the median, and by about 0.3 e at most, in perchlorates, where our DFT code's match a calculation with all the electrons."}, "notes": ["A Bader charge is not an oxidation state: in a salt it's usually smaller, and in an alloy it also counts how the atoms share the space.", "Our own script averages the atoms' charges, and gives any maximum of the density on a bond between two like atoms of a non-metal or metalloid to those atoms.", "Electrons between the atoms, as in an electride, count as an atom's unless the density has a maximum there."], "structure": {"cell": {"a": 6.207, "c": 4.962}, "sites": [["Ti", "8m", 0.1557, 0.3527, 0], ["Ga", "2a", 0, 0, 0.25], ["Si", "2c", 0.5, 0.5, 0.25]], "relaxed_in": "r²SCAN", "starting_structure": "a calculated one from the Alexandria database"}, "values": {"mean_charges_e": {"Ti": 0.81, "Ga": -1.49, "Si": -1.74}, "mean_basin_volumes_Å3": {"Ti": 13.6, "Ga": 20.4, "Si": 20.6}}, "ground_state": {"method": "r²SCAN", "program": "our DFT code", "energy_above_hull_meV_per_atom": 49, "magnetic_order": "none"}, "run_times": {"this_property": ["Our DFT code, r²SCAN single point with Bader charges (12 atoms, 448 k-points): 29 s on 4 vCPUs (AMD EPYC)."]}}